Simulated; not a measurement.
{"formula": "RbSr2USe5", "space_group": "Immm", "property": "altermagnetism and spin splitting", "method": {"name": "r²SCAN+rVV10", "program": "dft", "known_error": "Its classing of a given order agreed with a second analysis for all 137 antiferromagnets in our tests, so it is as sure as the calculated order and structure."}, "notes": ["These values belong to the calculated collinear order, which may well not be the real one, and another order would have others.", "The values leave out spin–orbit coupling.", "The remaining notes are on the crystal's structure and ground state.", "A partly filled 5f shell has several states in r²SCAN, and a calculation can end in one that is up to 0.1 eV per atom above the lowest, with another gap and another ranking of the magnetic orders.", "The moments on uranium are the spins alone, without the orbital moment, which opposes the spin and is usually as large or larger. The real moments on uranium, and their order, may be quite different, or they may vanish.", "r²SCAN puts the filled 5f levels of uranium too high and the empty ones too low, so the real gap may be much wider than r²SCAN's.", "With spin–orbit coupling a gap in r²SCAN+rVV10 is usually too narrow, so it needn't be nearer the real one than the gap without.", "r²SCAN+rVV10 can choose the wrong magnetic order, or give one to a crystal that really has none."], "caution": "The crystal's structure or ground state is in some doubt; see the notes after the results.", "values": {"is_altermagnet": false, "largest_spin_moment_within_a_sphere_μB": 1.26}, "structure": {"cell": {"a": 5.301, "b": 7.673, "c": 14.76}, "sites": [["Rb", "2a", 0, 0, 0], ["Sr", "4j", 0.5, 0, 0.2911], ["U", "2c", 0.5, 0.5, 0], ["Se", "2d", 0.5, 0, 0.5], ["Se", "8l", 0, 0.2391, 0.3631]], "relaxed_in": "r²SCAN+rVV10", "starting_structure": "a calculated one from the Alexandria database"}, "ground_state": {"method": "r²SCAN+rVV10", "program": "dft", "energy_above_hull_meV_per_atom": 87, "magnetic_order": "antiferromagnetic", "kind_of_order_is_decided_in_this_method": false}, "notes_on_the_results": {"notes": ["In the calculated order, spins are opposed in all of the U–U pairs at 5.30 Å and in all at 7.67 Å. The real crystal's pattern can be another.", "It isn't an altermagnet, since a translation takes one spin's atoms to the other's, which makes the two spins' bands the same at every k-point. None of the orders that were searched is one.", "The remaining notes are on the crystal's structure and ground state.", "The magnetic order is undecided, since the states that were compared may fill their orbitals differently."]}}